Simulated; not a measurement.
{"formula": "FrRa2Zn2F9", "space_group": "R3m", "property": "spin–orbit splittings at the band edges", "method": {"name": "r²SCAN with spin–orbit coupling", "program": "dft", "known_error": "In our tests on 11 semiconductors with no atom heavier than tellurium, r²SCAN's split-off energies were typically 5% under the measured ones (in Carrier and Wei, arXiv:cond-mat/0403409), while its gaps are usually too narrow, and its spin splittings have had only one test against measurement (Sakano et al., arXiv:1205.3005)."}, "notes": ["The bands, and so the gap, were made self-consistent with spin–orbit coupling, with no atom moved.", "Coordinates of k are in the reciprocal axes of the conventional cell.", "The remaining notes are on the crystal's structure and ground state.", "Nearly all the compounds of Fr and Ra from which the hull is built are copies of like elements' compounds, so a missing competing phase is likelier than usual.", "The gap of a halide in r²SCAN is typically 25 to 35% too narrow, by our tests.", "With spin–orbit coupling a gap in r²SCAN is usually too narrow, so it needn't be nearer the real one than the gap without."], "values": {"r²SCAN_gap_without_the_coupling_eV": 5.47, "r²SCAN_gap_with_the_coupling_eV": 5.32, "valence_top_at": "near k = (0, 0, 1.25)", "conduction_bottom_at": "Γ", "valence_spin_splitting_meV": 5, "valence_spin_splitting_coefficient_α_eV_Å": "under 0.05", "conduction_spin_splitting_meV": 0, "conduction_spin_splitting_coefficient_α_eV_Å": "under 0.05"}, "structure": {"cell": {"a": 5.991, "c": 21.732}, "sites": [["Fr", "3a", 0, 0, 0], ["Ra", "3a", 0, 0, 0.2154], ["Ra", "3a", 0, 0, 0.4235], ["Zn", "3a", 0, 0, 0.6084], ["Zn", "3a", 0, 0, 0.825], ["F", "9b", 0.1595, 0.8405, 0.5444], ["F", "9b", 0.1652, 0.8348, 0.3173], ["F", "9b", 0.1652, 0.8348, 0.7805]], "relaxed_in": "r²SCAN", "starting_structure": "a guess, made by putting other elements into another crystal's structure, with its cell estimated from like compounds, by learned potentials and a fit to DFT's volumes"}, "ground_state": {"method": "r²SCAN", "program": "dft", "energy_above_hull_meV_per_atom": 15, "magnetic_order": "none"}, "notes_on_the_results": {"notes": ["Without the coupling, neither edge is a threefold level that lies clear of the other bands, so no split-off energy is given.", "Spins at the valence edge: the band's two branches lie 4.8 meV apart. The edge lies 0.072 Å⁻¹ from the zone-boundary point k = (0, 0, 1.5), where time reversal makes them meet, and 1.2 meV higher than the band there. Near that point they have no splitting that is linear in k, or one with a coefficient under 0.05 eV Å. The fit gives about 0.034, which is too small to be resolved here.", "Spins at the conduction edge: the band's two branches lie within 1 meV of each other. Near Γ they have no splitting that is linear in k, or one with a coefficient under 0.05 eV Å. The fit gives about 0.009, which is too small to be resolved here."]}, "run_times": {"this_property": ["r²SCAN+SOC single point with band energies (14 atoms, 50 k-points, with a search for the band edges over many further k-points): 4.0 min on 16 vCPUs (Intel Xeon)."]}}